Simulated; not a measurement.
{"formula": "MnOF", "space_group": "R-3m", "property": "refractive index and optical absorption", "method": {"name": "r²SCAN+U by independent particles, moved to HSE06's gap, without excitons, local fields, phonons or spin–orbit coupling", "program": "dft", "known_error": "We have no test on magnets, and in our tests on 54 other crystals with direct gaps over 1.2 eV, it missed the refractive index measured below the gap by 3% on average."}, "notes": ["The onsets share the error of HSE06's gap. In our tests on 44 magnetic insulators of 3d metals, HSE06 missed the measured gap, mostly an edge of absorption, by 0.7 eV on average, and was usually too wide.", "Coordinates of k are in the reciprocal axes of the conventional cell.", "The remaining notes are on the crystal's structure and ground state.", "In our tests on oxides, the gap in r²SCAN with a U missed measured ones by 0.5 eV on average, and was about as often too wide as too narrow.", "r²SCAN+U can choose the wrong magnetic order, or give one to a crystal that really has none."], "caution": "Some of these results are doubtful; see the notes after them.", "values": {"refractive_index_at_long_wavelengths": 2.19, "electronic_permittivity": 4.8, "refractive_index_at_589_nm": 2.49, "refractive_index_at_589_nm_by_polarisation": {"across c": 2.54, "along c": 2.4}, "birefringence_at_long_wavelengths": 0.158, "birefringence_at_589_nm": 0.14, "abbe_number": null, "onset_of_direct_absorption_at_1_per_μm_eV": 2.32, "onset_above_band_gap_eV": 0.0, "onset_of_direct_absorption_at_10_per_μm_eV": 2.38, "direct_absorption_at_589_nm_per_μm": 0, "efficiency_of_an_ideal_solar_cell_0.5_μm_thick_by_direct_absorption_percent": 16.1}, "structure": {"cell": {"a": 3.694, "c": 15.451}, "sites": [["Mn", "6c", 0, 0, 0.2397], ["O", "6c", 0, 0, 0.121], ["F", "6c", 0, 0, 0.3666]], "relaxed_in": "r²SCAN+U (U = 1.7 eV on Mn)", "starting_structure": "a calculated one from the Open Quantum Materials Database"}, "ground_state": {"method": "r²SCAN+U", "program": "dft", "energy_above_hull_meV_per_atom": 235, "magnetic_order": "antiferromagnetic"}, "notes_on_the_results": {"notes": ["Every transition is moved up by 1.37 eV, which makes the least direct gap 2.32 eV, as in HSE06. That is also its band gap.", "The transition across r²SCAN+U's least direct gap, at the zone-boundary point k = (0, 0, 1.5), is weak: its Kane energy 2|p|²/m is 0.83 eV, as a mean over polarisations (1.2 across c and 0.00 along c). That is summed over the 2 transitions within about 0.03 eV of the lowest. The first transition at that point whose mean Kane energy is 1 eV or more lies 2.78 eV higher. But absorption is strong just above that gap, so the transition across the least direct gap doesn't describe the edge.", "Some polarisation reaches 1 per μm at 2.32 eV, and at 3.35 eV all of them do, a spread of 1.03 eV. By axis, it is first reached at 2.32 eV across c and 3.35 eV along c.", "Up to 9 eV, the mean ε₂, smoothed by 0.1 eV, has 5 peaks, of which the lowest in energy and the most prominent are 3.3 at 2.5 eV, 2.8 at 4.6 eV, 6.5 at 5.9 eV and 5.5 at 7.1 eV.", "The mean index rises by 0.0602 from 656 to 486 nm, for an Abbe number of 24.9, which doesn't count, since the crystal absorbs at or near those wavelengths.", "Sunlight (AM1.5G) offers 8.6 mA/cm² above the band gap of 2.32 eV, of which a film 500 nm thick on a mirror, with no reflection at its front, absorbs 8.6. With only the radiative loss of a perfect absorber with that gap, a film's efficiency would be 16.1%. That is as uncertain as the absorption near the edge.", "The shift exceeds the gap that it corrects, so the strength of the absorption near the edge is uncertain. Where that absorption is strong, the index is uncertain too, even at long wavelengths. In a magnet one shift for all transitions is crude, and those within an ion's own shell, which colour many such crystals, are missing.", "The remaining notes are on the crystal's structure and ground state.", "Another structure of this formula, one from the Materials Project in space group Cmmm, lies 222 meV per atom below the crystal."]}, "run_times": {"this_property": ["HSE06 single point with band energies (6 atoms, 108 k-points, bands at 2 k-points, spin-polarised): 19 s on 16 vCPUs (Intel Xeon).", "r²SCAN+U single point with independent-particle optics (6 atoms, 700 k-points, 175-point k-mesh for the optics, 54 bands, k·p interpolation between the k-points, spin-polarised): 46 s on 4 vCPUs (Intel Xeon).", "r²SCAN+U single point with independent-particle optics (6 atoms, 700 k-points, 1 k-point for the optics, 19 empty bands, spin-polarised): 39 s on 4 vCPUs (Intel Xeon).", "Together these used 11 vCPU-minutes."]}}